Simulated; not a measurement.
{"formula": "Ba2Ag2Ga3", "space_group": "C2/m", "property": "Bader charges", "method": {"name": "r²SCAN, with Bader's analysis of the density", "program": "our DFT code", "known_error": "In our tests on over 100 crystals, our DFT code's and VASP's mean charges of an element differed by 0.01 e in the median, and by about 0.3 e at most, in perchlorates, where our DFT code's match a calculation with all the electrons."}, "notes": ["Sites are numbered by element in the order of the structure's list, and are given only where an element's atoms differ by 0.05 e or more.", "A Bader charge is not an oxidation state: in a salt it's usually smaller, and in an alloy it also counts how the atoms share the space.", "Our own script averages the atoms' charges, and gives any maximum of the density on a bond between two like atoms of a non-metal or metalloid to those atoms.", "Electrons between the atoms, as in an electride, count as an atom's unless the density has a maximum there."], "structure": {"cell": {"a": 11.345, "b": 4.927, "c": 6.842, "beta": 109.05}, "sites": [["Ba", "4i", 0.3517, 0, 0.2064], ["Ag", "4i", 0.3285, 0, 0.667], ["Ga", "2a", 0, 0, 0], ["Ga", "4i", 0.0815, 0, 0.3919]], "relaxed_in": "r²SCAN", "starting_structure": "a calculated one from the Alexandria database"}, "values": {"mean_charges_e": {"Ba": 1.15, "Ag": -0.56, "Ga": -0.39}, "charges_of_unlike_sites_e": {"Ga1": -0.66, "Ga2": -0.26}, "mean_basin_volumes_Å3": {"Ba": 28.0, "Ag": 26.2, "Ga": 24.1}}, "ground_state": {"method": "r²SCAN", "program": "our DFT code", "energy_above_hull_meV_per_atom": 123, "magnetic_order": "none"}, "run_times": {"this_property": ["Our DFT code, r²SCAN single point with Bader charges (7 atoms, 540 k-points): 9 s on 16 vCPUs (AMD EPYC)."]}}